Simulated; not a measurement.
{"formula": "TiVCP", "space_group": "P-3m1", "property": "plasma frequency and Fermi velocity", "method": {"name": "r²SCAN", "program": "The DFT code and BoltzTraP2 26.3.1", "known_error": "In our tests on 28 metals, its plasma frequencies missed the measured ones by 13% in the median and were mostly too high, most of all in the magnets Fe and FeSn, at 1.7 and 2.6 times the measured."}, "notes": ["BoltzTraP2 interpolated the bands from 705 irreducible k-points. The sums over the Fermi surface are at 300 K, without spin–orbit coupling. The plasma frequency is Drude's, unscreened. All electrons are taken to have one mean free path λ, which isn't calculated. Correlations that make electrons heavier are left out."], "structure": {"cell": {"a": 3.117, "c": 11.174}, "sites": [["Ti", "2d", "1/3", "2/3", 0.1044], ["V", "2d", "1/3", "2/3", 0.4061], ["C", "1a", 0, 0, 0], ["C", "1b", 0, 0, 0.5], ["P", "2d", "1/3", "2/3", 0.7386]], "relaxed_in": "r²SCAN", "starting_structure": "a calculated one from the Open Quantum Materials Database"}, "values": {"plasma_frequency_eV": 2.91, "rms_fermi_velocity_1e5_m_per_s": 3.83, "resistivity_times_mean_free_path_1e-16_ohm_m2": 23.5, "lowest_plasma_frequency_eV": 2.88, "highest_plasma_frequency_eV": 2.96, "resistivity_times_mean_free_path_along_best_axis_1e-16_ohm_m2": 23.1, "resistivity_times_mean_free_path_along_worst_axis_1e-16_ohm_m2": 24.5}, "ground_state": {"method": "r²SCAN", "program": "dft", "energy_above_hull_meV_per_atom": 0, "magnetic_order": "none"}, "notes_on_the_results": {"notes": ["The plasma frequency is 2.88 eV in the ab plane and 2.96 along c, with a root mean square of 2.91. On their own k-mesh, these sums have 0.26 states per eV and atom at the Fermi level.", "The resistivity times λ is 23.1 × 10⁻¹⁶ Ω m² in the ab plane and 24.5 along c, with a harmonic mean of 23.5."]}, "run_times": {"this_property": ["r²SCAN single point with band energies (8 atoms, 676 k-points, bands at 101 k-points): 12 s on 4 vCPUs (AMD EPYC).", "r²SCAN single point with band energies, 4 runs (8 atoms, 676 k-points): from 6 s (bands at 256 k-points) to 9 s (bands at 320 k-points) on 16 vCPUs (AMD EPYC), summing to 30 s.", "BoltzTraP2, band interpolation and Boltzmann transport, 3 runs (8 atoms, 4 bands): from 3 s (101 irreducible k-points) to 6 s (705 irreducible k-points) on 4 vCPUs (AMD EPYC), summing to 13 s.", "Together these used 9.7 vCPU-minutes."]}}